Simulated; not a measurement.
{"formula": "Ga4NbO8", "space_group": "C2/m", "property": "surface energy and band edges", "of": {"face": "(0 1 0)", "termination": "GaO1.5 (out of Ga4NbO8), with Ga3NbO6.5 (out of Ga4NbO8) at 1.50 Å and Ga4NbO8 at 3.01 Å beneath it as cut"}, "method": {"name": "r²SCAN on a slab", "program": "dft", "known_error": "Magnets with a gap are untested, and on ten faces of other crystals ionisation energies were on average 0.8 eV too low in r²SCAN and 0.4 eV off in HSE06, and up to 1.7 and 1.1 too low."}, "notes": ["The cut parts groups that share a corner in the crystal, and leaves the bridging O on only one of them. Such a face may bond again in a way that wasn't found, and lie much lower.", "The slab was started in the crystal's magnetic order, and no other was tried at the face.", "The band edges are the crystal's own, and leave out the face's states in the gap.", "The cut isn't flat, but goes round some atoms.", "The cut breaks 12.1 Ga–O (1.83 to 2.05 Å) and 4.0 Nb–O (2.10 Å) bonds per nm², for the two new faces together.", "The slab's atoms weren't shaken in DFT, so any distortion that orders the orbitals at the face may have been missed. In our tests with a U on six faces whose ions have a choice of orbitals, shaking lowered two surface energies, by 12 and 23%.", "The slab is bare and stoichiometric. A learned potential (PET-OMat) chose its cut and starting positions, from which r²SCAN relaxed it, with its middle held. A reconstruction may have been missed.", "The remaining notes are on the crystal's structure and ground state.", "r²SCAN can choose the wrong magnetic order, or give one to a crystal that really has none."], "caution": "Some of these results are doubtful; see the notes after them.", "values": {"surface_energy_J_per_m2": 1.31, "ionisation_energy_eV": 4.49, "electron_affinity_eV": 4.16, "empty_surface_states_below_conduction_bottom_eV": 0.44, "tensile_surface_stress_averaged_over_directions_N_per_m": 1.8, "outer_atoms_move_out_from_slab_middle_A": {"O": {"least": -0.03, "greatest": 0.09}, "Ga": {"least": -0.3, "greatest": 0.67}}}, "structure": {"cell": {"a": 12.413, "b": 3.01, "c": 9.788, "beta": 125.24}, "sites": [["Ga", "4i", 0.2364, 0, 0.6282], ["Ga", "4i", 0.4603, 0, 0.2903], ["Nb", "2a", 0, 0, 0], ["O", "4i", 0.1057, 0, 0.6777], ["O", "4i", 0.1705, 0, 0.2242], ["O", "4i", 0.3551, 0, 0.5445], ["O", "4i", 0.4372, 0, 0.0889]], "relaxed_in": "r²SCAN", "starting_structure": "a calculated one, made by putting other elements into a structure from the Materials Project or the Crystallography Open Database and relaxing it with the learned potential PET-OMat", "slab": {"atoms": 286, "thickness_A": 16.6, "surface_cell": {"a": 10.47, "b": 19.58, "gamma": 104.5}}}, "ground_state": {"method": "r²SCAN", "program": "dft", "energy_above_hull_meV_per_atom": 32, "magnetic_order": "antiferromagnetic"}, "notes_on_the_results": {"notes": ["The surface energy isn't converged with thickness, or else the two slabs' spins or orbitals are in different states: a thinner slab gives 1.43 J/m².", "The whole of the slab's own gap lies at least 0.1 eV under the crystal's gap. In a thick crystal, charge would pass between the face and the inside and bend the bands, so the ionisation energy and the affinity may be too low by about as much.", "HSE06 wasn't run on this slab, and so gives no band edges, but it gives the crystal a gap of 1.47 eV.", "Another cut of this face gives 1.24 J/m².", "The remaining notes are on the crystal's structure and ground state.", "In r²SCAN, a gap as narrow as this crystal's is often half the real one, or less."]}, "run_times": {"this_property": ["The learned potential PET-OMat, first guess at the structure, which DFT may not use (26 atoms): 15 s on 4 vCPUs (AMD EPYC).", "The learned potential PET-OMat, screening and relaxations of candidate slabs, 5 runs: from 11 s (at most 96 atoms) to 8.6 min (at most 200 atoms, 7 faces) on 16 vCPUs (AMD EPYC), summing to 19 min.", "r²SCAN relaxation in a fixed cell, 4 runs (spin-polarised, cell with vacuum): from 85 s (52 atoms, 12 k-points, 5 steps) to 10 min (130 atoms, 24 k-points, 8 steps) on 16 vCPUs, summing to 18 min.", "r²SCAN single point, 2 runs (spin-polarised): 7 s (26 atoms, 756 k-points) and 11 s (78 atoms, 54 k-points, cell with vacuum) on one H100 GPU.", "r²SCAN single point (130 atoms, 54 k-points, spin-polarised, cell with vacuum): 8.3 min on 32 vCPUs (AMD EPYC).", "r²SCAN single point, 3 runs (spin-polarised): from 50 s (26 atoms, 120 k-points) to 99 s (78 atoms, 8 k-points, cell with vacuum) on 16 vCPUs, summing to 3.5 min.", "r²SCAN single point with band energies, 2 runs (spin-polarised, cell with vacuum): 16 min (130 atoms, 54 k-points, bands at 17 k-points) and 32 min (286 atoms, 6 k-points, bands at 10 k-points) on 16 vCPUs (Intel Xeon).", "r²SCAN single point with band energies (286 atoms, 18 k-points, bands at 10 k-points, spin-polarised, cell with vacuum): 25 min on 32 vCPUs (Intel Xeon).", "HSE06 single point with band energies (26 atoms, 24 k-points, bands at 2 k-points, spin-polarised): 2.1 min on 16 vCPUs (Intel Xeon).", "r²SCAN single point with band energies (26 atoms, 24 k-points, bands at 1 k-point, spin-polarised): 29 s on 4 vCPUs (Intel Xeon Platinum 8488C).", "r²SCAN single point with band energies (26 atoms, 75 k-points, bands at 1 k-point, spin-polarised): 17 s on 16 vCPUs (AMD EPYC).", "HSE06 single point (78 atoms, 8 k-points, spin-polarised, cell with vacuum): 3.7 h on 32 vCPUs (AMD EPYC).", "r²SCAN relaxation in a fixed cell, 7 runs (spin-polarised, cell with vacuum): from 3.6 min (78 atoms, 12 k-points, 6 steps) to 27 min (182 atoms, 6 k-points, 16 steps) on 16 vCPUs (Intel Xeon), summing to 1.8 h.", "r²SCAN relaxation in a fixed cell, 3 runs (286 atoms, spin-polarised, cell with vacuum): from 18 min (6 k-points, 9 steps) to 32 min (8 k-points, 10 steps) on 32 vCPUs (Intel Xeon), summing to 68 min.", "r²SCAN single point, 7 runs (spin-polarised): from 72 s (26 atoms, 138 k-points) to 20 min (286 atoms, 6 k-points, cell with vacuum) on 16 vCPUs (Intel Xeon), summing to 63 min.", "r²SCAN single point (26 atoms, 693 k-points, spin-polarised): 6 s on one H100 GPU.", "r²SCAN single point (286 atoms, 18 k-points, spin-polarised, cell with vacuum): 13 min on 32 vCPUs (AMD EPYC).", "HSE06 single point (52 atoms, 12 k-points, spin-polarised, cell with vacuum): 13 min on 16 vCPUs (Intel Xeon).", "Together these used 252 vCPU-hours and 24 s of an H100.", "These runs were for 4 cuts of its faces together."]}}